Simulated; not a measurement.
{"formula": "Ca2MgSi2O7", "space_group": "P-42_1m", "property": "the electronic and static permittivities, Born charges and optical vibrations at Γ", "method": {"name": "a repeat of the dielectric response, starting from the crystal as relaxed in r²SCAN", "program": "VASP 6.6.1", "run_in": "r²SCAN", "the_first_calculation_was_run_in": "r²SCAN", "as_run": ["VASP calculated the response to a field from finite fields, and the vibrations at Γ from displacements in r²SCAN, for the crystal as our DFT code relaxed it."], "by_quantity": ["birefringence: r²SCAN, of the electrons alone, at long wavelengths; in size", "refractive index: r²SCAN, of the electrons alone, at long wavelengths"], "the_first_calculation_in_general": "Perturbation theory gives the electronic permittivity and, except in most magnets, the Born charges. Where it can't take the ground state's functional, another stands in. Harmonic vibrations give the ions' part. Against measurements, r²SCAN's electronic permittivity was typically 5% off (HSE06's 2%), at worst 31% high or 66% low, and the top frequency 3%. Across 120 crystals, r²SCAN's static permittivity was typically 4% off below 20, and 21% above. Our DFT code gives the electrons' response and force constants. A repeat uses VASP. Our own scripts take slopes where runs give only forces or Berry phases, impose symmetry and sum rules, find the modes, and apply Gonze and Lee's formulas.", "caveats": ["VASP's response to a field is on a fixed k-mesh, and unlike our DFT code's has no test of its own error."]}, "notes": ["VASP calculated the response to a field from finite fields, and the vibrations at Γ from displacements in r²SCAN, for the crystal as our DFT code relaxed it.", "VASP's response to a field is on a fixed k-mesh, and unlike our DFT code's has no test of its own error. We set its finite fields up to 2.5 times as strong as those from which VASP warns of tunnelling."], "structure": {"cell": {"a": 7.821, "c": 4.984}, "sites": [["Ca", "4e", 0.1682, 0.6682, 0.4956], ["Mg", "2a", 0, 0, 0], ["Si", "4e", 0.3591, 0.8591, 0.0689], ["O", "2c", 0, 0.5, 0.8143], ["O", "4e", 0.3582, 0.8582, 0.7477], ["O", "8f", 0.0819, 0.1847, 0.7812]], "relaxed_in": "r²SCAN", "starting_structure": "a calculated one from the Materials Project"}, "values": {"electronic_permittivity": 2.74, "static_permittivity": 10.6, "refractive_index": 1.656, "birefringence": 0.009, "lowest_optical_vibration_at_Γ_in_cm⁻¹": 44, "highest_vibration_at_Γ_without_the_longitudinal_shift_in_cm⁻¹": 1028, "highest_vibration_at_Γ_with_the_longitudinal_shift_in_cm⁻¹": 1094}, "notes_on_the_results": {"notes": ["Electronic permittivity ε∞, with the ions held: 2.73 in the plane of a and b and 2.76 along c, with a mean of 2.74. Well below the gap and above the vibrations, the mean gives a refractive index of 1.656, and the birefringence is 0.009, with the higher index for a field along c.", "Born charges in e, as means over directions: Ca +2.37 (principal values +2.07, +2.35 and +2.68), Mg +1.94 (principal values +1.62, +2.10 and +2.10), Si +2.82, O1 −1.88 (principal values −2.77, −1.56 and −1.31), O2 −1.74 (principal values −2.21, −1.59 and −1.40), O3 −1.74 (principal values −2.00, −1.69 and −1.52).", "Static permittivity, with the ions free and the cell held: 12.3 in the plane of a and b and 7.06 along c, with a mean of 10.6. Of the 7.83 that the ions add to the mean, 4.13 comes from the vibration at 126 cm⁻¹ (kinetic energy 49% Ca and 42% O). The lowest vibration that adds 0.1 or more is at 69 cm⁻¹ (55% O and 30% Ca), and adds 0.33. The polar vibrations' mean frequency, weighted by what each adds and taken over inverse squares, is 143 cm⁻¹.", "Optical vibrations at Γ, without the longitudinal shift, run from 44 to 1028 cm⁻¹, and number 69. The lowest one's kinetic energy is 49% Ca and 47% O, and the highest one's 77% O and 22% Si. With the field that a long polar wave brings, the highest frequency in any direction is 1094 cm⁻¹, and that vibration's kinetic energy is 52% O and 48% Si."]}, "run_times": {"this_calculation": ["VASP, r²SCAN finite-field permittivity and Born charges with their ground state (24 atoms, 36 k-points): 53 min on 16 vCPUs (AMD EPYC).", "VASP, r²SCAN forces in one displaced cell for Γ phonons, 23 runs (24 atoms, 45 k-points): 2.4 to 7.3 min each on 16 vCPUs, summing to 96 min.", "Together these used 40 vCPU-hours."]}}